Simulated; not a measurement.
{"formula": "Pd3AuBi2Sb6", "space_group": "R-3", "property": "plasma frequency and Fermi velocity", "method": {"name": "r²SCAN", "program": "The DFT code and BoltzTraP2 26.3.1", "known_error": "In our tests on 28 metals, its plasma frequencies missed the measured ones by 13% in the median and were mostly too high, most of all in the magnets Fe and FeSn, at 1.7 and 2.6 times the measured."}, "notes": ["BoltzTraP2 interpolated the bands from 926 irreducible k-points. The sums over the Fermi surface are at 300 K, without spin–orbit coupling. The plasma frequency is Drude's, unscreened. All electrons are taken to have one mean free path λ, which isn't calculated. Correlations that make electrons heavier are left out."], "structure": {"cell": {"a": 9.467, "c": 11.271}, "sites": [["Pd", "9d", 0.5, 0, 0.5], ["Au", "3b", 0, 0, 0.5], ["Bi", "6c", 0, 0, 0.1326], ["Sb", "18f", -0.0007, 0.2562, 0.6265]], "relaxed_in": "r²SCAN", "starting_structure": "a calculated one, made by putting other elements into a structure from the Materials Project or the Crystallography Open Database and relaxing it with the learned potential PET-OMat"}, "values": {"plasma_frequency_eV": 3.3, "rms_fermi_velocity_1e5_m_per_s": 5.54, "resistivity_times_mean_free_path_1e-16_ohm_m2": 26.3, "lowest_plasma_frequency_eV": 3.26, "highest_plasma_frequency_eV": 3.32, "resistivity_times_mean_free_path_along_best_axis_1e-16_ohm_m2": 25.9, "resistivity_times_mean_free_path_along_worst_axis_1e-16_ohm_m2": 27.3}, "ground_state": {"method": "r²SCAN", "program": "dft", "energy_above_hull_meV_per_atom": 25, "magnetic_order": "none"}, "notes_on_the_results": {"notes": ["The plasma frequency is 3.32 eV in the ab plane and 3.26 along c, with a root mean square of 3.30. On their own k-mesh, these sums have 0.33 states per eV and atom at the Fermi level.", "The resistivity times λ is 25.9 × 10⁻¹⁶ Ω m² in the ab plane and 27.3 along c, with a harmonic mean of 26.3."]}, "run_times": {"this_property": ["r²SCAN single point with band energies, 7 runs (12 atoms, 196 k-points): from 11 s (bands at 46 k-points) to 55 s (bands at 926 k-points) on 16 vCPUs (AMD EPYC), summing to 4.2 min.", "BoltzTraP2, band interpolation and Boltzmann transport, 4 runs (12 atoms, 5 bands): from 3 s (46 irreducible k-points) to 6 s (926 irreducible k-points) on 4 vCPUs (Intel Xeon), summing to 16 s.", "Together these used 69 vCPU-minutes."]}}